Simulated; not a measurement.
{"formula": "Ca2IrO4", "space_group": "Cmmm", "property": "shifts of the vibrations at Γ with pressure", "method": {"name": "harmonic modes at Γ, from force constants by displacements in r²SCAN, in cells with 2% less and more volume, with the shape and atoms relaxed, in the same magnetic order", "program": "The DFT code, with our own scripts for the modes and their slopes", "known_error": "In our only test on a metal, Sb, the slope was nearly twice the measured one, while in 14 insulators without moments, half of 62 measured slopes, all under 10 cm⁻¹ per GPa, were met within 0.4."}, "notes": ["A Grüneisen parameter is −d ln ν/d ln V, and a slope is that times the frequency over the bulk modulus, both at zero pressure and 0 K.", "A line whose frequency is imaginary or zero is given no shift.", "In our tests, two codes' Grüneisen parameters differed by up to 0.15 for lines above 170 cm⁻¹, and mostly by up to 0.4 for those from 90 to 150, and none under 90 was compared. For a line near 90 cm⁻¹ that pressure softens fast, they were −5.9 and −4.4.", "The magnetic order lowers the symmetry, and so splits some lines. Their means are given.", "A negative frequency is an imaginary one.", "The k-points can move a metal's low modes far: in our tests a denser mesh raised one by half in one metal, and made a large imaginary one real in another.", "Wavevectors q are in the reciprocal axes of the conventional cell. After ≡ comes the shortest equivalent one.", "The values leave out spin–orbit coupling.", "The remaining notes are on the crystal's structure and ground state.", "Without a U, r²SCAN can turn an insulating oxide or halide with moments into a metal.", "The magnetic orders were compared without spin–orbit coupling, which is strong on Ir, and can change which is lowest.", "r²SCAN can give a metal moments that are too large, or that the real one lacks, and can choose the wrong order."], "caution": "Some of these results are doubtful; see the notes after them.", "values": {"highest_mode_slope_cm-1_per_GPa": null, "highest_mode_gruneisen_parameter": null, "least_gruneisen_parameter_of_modes_from_50_cm-1": null, "modes": [{"frequency_cm-1": -581, "symmetry": "B2g", "allowed_in": "Raman", "gruneisen_parameter": null, "slope_cm-1_per_GPa": null, "kinetic_energy_and_motion": "O 100%; stretches Ir–O"}, {"frequency_cm-1": 105, "symmetry": "B3u", "allowed_in": "infrared", "gruneisen_parameter": null, "slope_cm-1_per_GPa": null, "kinetic_energy_and_motion": "Ca 68%, Ir 25%"}, {"frequency_cm-1": 148, "symmetry": "B1u", "allowed_in": "infrared", "gruneisen_parameter": null, "slope_cm-1_per_GPa": null, "kinetic_energy_and_motion": "Ca 62%, Ir 27%"}, {"frequency_cm-1": 175, "symmetry": "Au", "allowed_in": "neither Raman nor infrared", "gruneisen_parameter": null, "slope_cm-1_per_GPa": null, "kinetic_energy_and_motion": "Ca 100%"}, {"frequency_cm-1": 208, "symmetry": "B2u", "allowed_in": "infrared", "gruneisen_parameter": null, "slope_cm-1_per_GPa": null, "kinetic_energy_and_motion": "Ca 72%, Ir 26%"}, {"frequency_cm-1": 255, "symmetry": "B3u", "allowed_in": "infrared", "gruneisen_parameter": null, "slope_cm-1_per_GPa": null, "kinetic_energy_and_motion": "Ca 91%"}, {"frequency_cm-1": 310, "symmetry": "B2u", "allowed_in": "infrared", "gruneisen_parameter": null, "slope_cm-1_per_GPa": null, "kinetic_energy_and_motion": "Ca 87%"}, {"frequency_cm-1": 356, "symmetry": "B3g", "allowed_in": "Raman", "gruneisen_parameter": null, "slope_cm-1_per_GPa": null, "kinetic_energy_and_motion": "O 100%"}, {"frequency_cm-1": 370, "symmetry": "B1g", "allowed_in": "Raman", "gruneisen_parameter": null, "slope_cm-1_per_GPa": null, "kinetic_energy_and_motion": "O 100%"}, {"frequency_cm-1": 381, "symmetry": "B1u", "allowed_in": "infrared", "gruneisen_parameter": null, "slope_cm-1_per_GPa": null, "kinetic_energy_and_motion": "O 84%"}, {"frequency_cm-1": 384, "symmetry": "B3u", "allowed_in": "infrared", "gruneisen_parameter": null, "slope_cm-1_per_GPa": null, "kinetic_energy_and_motion": "O 82%, Ca 17%"}, {"frequency_cm-1": 479, "symmetry": "B1u", "allowed_in": "infrared", "gruneisen_parameter": null, "slope_cm-1_per_GPa": null, "kinetic_energy_and_motion": "O 87%; stretches Ir–O"}, {"frequency_cm-1": 481, "symmetry": "B3u", "allowed_in": "infrared", "gruneisen_parameter": null, "slope_cm-1_per_GPa": null, "kinetic_energy_and_motion": "O 87%; stretches Ir–O"}, {"frequency_cm-1": 482, "symmetry": "B2u", "allowed_in": "infrared", "gruneisen_parameter": null, "slope_cm-1_per_GPa": null, "kinetic_energy_and_motion": "O 78%; stretches Ir–O"}, {"frequency_cm-1": 487, "symmetry": "B2u", "allowed_in": "infrared", "gruneisen_parameter": null, "slope_cm-1_per_GPa": null, "kinetic_energy_and_motion": "O 90%"}, {"frequency_cm-1": 489, "symmetry": "B1g", "allowed_in": "Raman", "gruneisen_parameter": null, "slope_cm-1_per_GPa": null, "kinetic_energy_and_motion": "O 100%"}, {"frequency_cm-1": 499, "symmetry": "Ag", "allowed_in": "Raman", "gruneisen_parameter": null, "slope_cm-1_per_GPa": null, "kinetic_energy_and_motion": "O 100%; stretches Ir–O"}, {"frequency_cm-1": 575, "symmetry": "Ag", "allowed_in": "Raman", "gruneisen_parameter": null, "slope_cm-1_per_GPa": null, "kinetic_energy_and_motion": "O 100%; stretches Ir–O"}], "bulk_modulus_GPa": 106, "percent_change_of_axes_for_1_percent_of_volume": {"a": 0.47, "b": 0.32, "c": 0.21}}, "structure": {"cell": {"a": 6.773, "b": 9.112, "c": 3.244}, "sites": [["Ca", "4e", 0.25, 0.25, 0], ["Ir", "2c", 0.5, 0, 0.5], ["O", "4g", 0.3169, 0, 0], ["O", "4j", 0, 0.2758, 0.5]], "relaxed_in": "r²SCAN", "starting_structure": "a calculated one from the Open Quantum Materials Database"}, "ground_state": {"method": "r²SCAN", "program": "dft", "energy_above_hull_meV_per_atom": 37, "magnetic_order": "antiferromagnetic", "kind_of_order_is_decided_in_this_method": false}, "notes_on_the_results": {"notes": ["In frozen waves, with the same functional and other k-points, the mode nearest to the one at 581i cm⁻¹ lies at 410i, so that frequency is doubtful.", "If it's really a metal, free electrons largely hide the infrared lines.", "Unless it comes from the unevenness of this run's forces, an imaginary frequency means that in r²SCAN the crystal would distort along that vibration. Moving the atoms along the vibration at 581i cm⁻¹ would lower the space group to C2/m.", "No shift counts as a value, since the structure comes out unstable.", "In at least one of the cells the forces are far from proportional to the displacements, so these figures are rough.", "Its harmonic spectrum, by frozen waves, has a mode of 601i cm⁻¹ at the zone-boundary point q = (1, 0, 0) ≡ (0, 1, 0), so the crystal may distort at 0 K, and all of this is for the undistorted structure. r²SCAN can invent an imaginary mode in a magnetic metal: in our test it gave a stable ferromagnet (hcp Co) a large one, in two programs.", "The remaining notes are on the crystal's structure and ground state.", "The magnetic order is undecided, since the lowest states are too close to rank with confidence.", "Spin–orbit coupling takes the ground state's density of states at the Fermi level from 0.12 to 0.22 per eV per atom."]}, "run_times": {"this_property": ["r²SCAN relaxation in a fixed cell, 7 runs (14 atoms, 432 k-points, spin-polarised): from 22 s (2 steps) to 40 s (3 steps) on 16 vCPUs (AMD EPYC), summing to 3.6 min.", "r²SCAN finite-difference Γ-point phonons with their ground state, 3 runs (14 atoms, 432 k-points, spin-polarised): 1.7 to 2.5 h each on 16 vCPUs (Intel Xeon), summing to 6.5 h.", "Together these used 104 vCPU-hours."]}}